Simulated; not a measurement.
{"film": "amorphous In–Ga–Zn oxide (In:Ga:Zn = 1:4:1)", "defect": "an oxygen vacancy", "method": "Plane-wave PAW DFT in VASP 6.6.1, with the potentials In_d, Ga_d_GW, Zn, O and H, at 450 eV, in a periodic amorphous cell of about 72 metal atoms, made self-consistent at the one k-point (¼, ¼, ¼). Each run begins with a rough one in PBEsol, which in a charged cell gives a BRMIX warning, as it starts from neutral atoms. Every run is a single point at a structure that r²SCAN relaxed in our DFT code, in a cell that a learned potential had quenched. A defect's structure is a minimum from a search about one site. It needn't be the lowest there, nor its charge the stable one. The cell has one defect for about 100 O, and a uniform background cancels any charge. Its O are matched to the perfect film's by the least movement, which also names any vacant site, and a distance from the defect is from the nearest of that site and its H. The O K edge is the absorption of X-rays by one O's 1s electron, in the dipole approximation, as the mean of three polarisations. The cell is made self-consistent, without spin, with a whole 1s electron or half of one taken from that O and from the cell, in the meta-GGA r²SCAN or LAK. With that density held, the empty levels are found at four special k-points. A line's energy is its level, plus the cost in total energy of the whole hole in the same functional, plus one constant for each method, which puts crystalline ZnO's highest peak at 537.6 eV, the median of seven published spectra, which span 1.1 eV. Lines are Gaussians, 1 eV wide at half height, and there are no vibrations or excitations of a second electron. Everything is for 528 to 548 eV. The edge is where the cross-section first reaches 0.25 Mb, the mean energy is weighted by it, and a peak is a maximum that stands out by 3% of the highest. An initial-state shift is the depth of r²SCAN's 1s level with no hole, less the mean in the perfect cell. For that, the levels of the half of the atoms that lie furthest from the defect are aligned with the perfect cell's. The O is the hydroxyl's, or at a vacancy the one within 4 Å whose level the vacancy changes most, up or down. It's compared with the O at the same site of the perfect film. A film's spectrum would be the mean over all its O. In, Ga and Zn count as bonded to O within 2.65, 2.35 and 2.5 Å, and to H within 2.45, 2.2 and 2.25, and H to O within 1.3.", "film's_making": "The film is modelled by 8 cubic, periodic and stoichiometric cells of 174 atoms, with no surface and no hydrogen of their own. A learned potential cooled each from a melt, at 10 K/ps from 1,900 to 700 K, at no pressure. r²SCAN relaxed the cells to zero pressure, though a cube keeps a shear stress of about 1 GPa, and aged them: it put a vacancy (neutral, and +2) or a proton at each O, or a hydride beside each metal atom, relaxed, undid that and relaxed again, and kept any form that was over 0.04 eV lower with no O–O or metal–metal bond. A wider search can still find lower ones. A sputtered or ALD film isn't made so, and its structure may differ.", "known_errors": "At three sites in r²SCAN with a whole hole, a 3×3×3 mesh in place of the four k-points changed the cross-section by 1% on average, and moved the edge and peaks by at most 0.1 eV, though a faint peak can come or go. No larger cell was tried, and no second code has repeated a spectrum.", "lab_check": "Six measured peaks of crystalline β-Ga₂O₃, In₂O₃ and Mg(OH)₂ were compared with our nearest ones. On the scale that we had fixed beforehand, from the highest peaks of ZnO and MgO, r²SCAN's with a whole hole were 1.0 eV off on average, or 30% of the peaks' spacing, which misses our bar of 15%. That matched different peaks of MgO, so after seeing the spectra we set the scale here on ZnO alone. On it the miss is 0.5 eV (15%) with a whole hole in either functional, which is no fresh test. Half a hole does as well on the oxides, but gives no separate first peak in the hydroxide. The heights weren't checked, and we found no measured spectrum of a film like these or of a defect.", "series": "O K edges: oxygen vacancies in amorphous In–Ga–Zn oxide (In:Ga:Zn = 1:4:1)", "cell": {"name": "cell 2, site 75", "atoms_with_no_defect": "In12 Ga48 Zn12 O102", "side_Å": 12.82, "film's_density_g/cm³": 5.53}, "charge": "0", "metals_about_the_vacant_site_in_the_perfect_film": "InGa2", "atoms_within_4_Å_of_the_defect_or_described_below,_by_their_numbers_in_this_cell,_xyz_in_Å": "the vacant site: 0.00 0.00 0.00; Ga 27: -0.96 -0.66 0.68; Ga 46: 1.38 -0.74 -0.11; O 101: -1.94 -0.32 -1.00; In 11: -0.10 1.35 -1.78; O 146: 1.60 0.08 -1.81; O 114: 1.03 2.42 -0.40; O 112: -2.20 0.45 1.48; O 148: 1.20 -2.58 -0.55; O 88: -1.11 -2.37 1.33; O 126: 2.92 0.27 0.41; In 6: -3.05 1.38 -0.20; Ga 55: 2.78 1.84 -0.69; O 124: -1.95 2.48 -1.65; Ga 54: -2.23 -0.84 -2.74; Ga 37: 0.28 -3.60 0.96; O 98: -1.29 0.63 -3.50; O 143: 1.28 -0.09 3.69; O 96: -1.29 3.17 1.98; In 9: 0.43 3.83 0.99", "O": "atom 148", "is": "the most changed O within 4 Å", "neighbours_(and_how_many_O_each_metal_has)": "Ga at 1.81 Å (4 O), Ga at 1.90 Å (3 O), Ga at 2.04 Å (5 O)", "from_the_defect_Å": 2.89, "in_the_perfect_film": "Ga at 1.82 Å (4 O), Ga at 1.84 Å (4 O), Ga at 2.11 Å (5 O)", "moved_from_there_Å": 0.06, "initial-state_shift_in_r²SCAN_eV": 0.06, "of_which_the_change_from_the_perfect_film_eV": -0.36, "absorption_in_the_perfect_film": {"cross-section_in_Mb_at_every_0.5_eV_from_528_eV": {"r²SCAN, whole hole": "0.00 0.00 0.00 0.00 0.00 0.00 0.01 0.05 0.16 0.29 0.51 0.91 1.20 1.20 1.01 0.85 0.76 0.67 0.58 0.68 0.84 0.83 0.71 0.66 0.62 0.55 0.55 0.51 0.38 0.33 0.34 0.33 0.33 0.35 0.34 0.31 0.31 0.35 0.38 0.38 0.39", "r²SCAN, half a hole": "0.00 0.00 0.00 0.00 0.00 0.00 0.01 0.05 0.12 0.24 0.43 0.68 0.99 1.17 1.11 1.02 0.91 0.77 0.71 0.85 0.95 0.92 0.90 0.93 0.85 0.80 0.79 0.65 0.50 0.44 0.41 0.41 0.44 0.42 0.37 0.34 0.36 0.40 0.41 0.41 0.47", "LAK, whole hole": "0.00 0.00 0.00 0.00 0.00 0.00 0.01 0.07 0.18 0.30 0.55 0.95 1.18 1.15 0.98 0.82 0.73 0.63 0.55 0.67 0.81 0.77 0.68 0.62 0.59 0.52 0.53 0.49 0.38 0.33 0.34 0.32 0.31 0.33 0.32 0.31 0.31 0.35 0.38 0.38 0.39"}, "peaks_in_eV_(and_Mb)": {"r²SCAN, whole hole": "534.2 (1.23), 538.2 (0.86)", "r²SCAN, half a hole": "534.5 (1.17), 538.0 (0.95)", "LAK, whole hole": "534.2 (1.19), 538.1 (0.81)"}, "edge_eV": {"r²SCAN, whole hole": 532.35, "r²SCAN, half a hole": 532.54, "LAK, whole hole": 532.3}, "mean_energy_eV": {"r²SCAN, whole hole": 538.6, "r²SCAN, half a hole": 538.98, "LAK, whole hole": 538.55}}, "absorption_with_the_defect": {"cross-section_in_Mb_at_every_0.5_eV_from_528_eV": {"r²SCAN, whole hole": "0.00 0.00 0.00 0.00 0.00 0.00 0.01 0.06 0.17 0.32 0.49 0.71 1.02 1.14 1.04 0.95 0.85 0.76 0.80 0.78 0.70 0.63 0.63 0.65 0.60 0.59 0.55 0.44 0.38 0.36 0.32 0.33 0.37 0.38 0.36 0.35 0.35 0.37 0.38 0.39 0.43", "r²SCAN, half a hole": "0.00 0.00 0.00 0.00 0.00 0.01 0.04 0.09 0.18 0.30 0.41 0.61 0.86 1.00 1.07 1.03 0.90 0.91 1.01 0.98 0.87 0.81 0.83 0.81 0.81 0.81 0.71 0.60 0.50 0.41 0.39 0.44 0.44 0.43 0.42 0.40 0.40 0.43 0.42 0.45 0.50", "LAK, whole hole": "0.00 0.00 0.00 0.00 0.00 0.00 0.02 0.08 0.20 0.35 0.51 0.75 1.04 1.14 1.03 0.91 0.78 0.67 0.74 0.77 0.68 0.61 0.59 0.60 0.56 0.56 0.53 0.43 0.37 0.35 0.31 0.32 0.35 0.35 0.35 0.34 0.35 0.37 0.38 0.39 0.43"}, "peaks_in_eV_(and_Mb)": {"r²SCAN, whole hole": "534.4 (1.14), 537.2 (0.81), 539.4 (0.65)", "r²SCAN, half a hole": "535.1 (1.07), 537.1 (1.02), 543.8 (0.45)", "LAK, whole hole": "534.4 (1.14), 537.3 (0.78)"}, "edge_eV": {"r²SCAN, whole hole": 532.27, "r²SCAN, half a hole": 532.29, "LAK, whole hole": 532.18}, "mean_energy_eV": {"r²SCAN, whole hole": 538.7, "r²SCAN, half a hole": 539.03, "LAK, whole hole": 538.65}}, "change_from_the_perfect_film_eV": {"edge": {"r²SCAN, whole hole": -0.08, "r²SCAN, half a hole": -0.26, "LAK, whole hole": -0.12}, "mean energy": {"r²SCAN, whole hole": 0.1, "r²SCAN, half a hole": 0.04, "LAK, whole hole": 0.1}}, "run_times": ["r²SCAN ground state, with core levels and field gradients, in VASP, 2 runs (173 to 174 atoms): 431 to 726 s each on 16 vCPUs (AMD EPYC).", "r²SCAN single point with a core hole, and its absorption at that density, in VASP, 2 runs (173 to 174 atoms): 2,165 to 3,017 s each on 16 vCPUs (AMD EPYC).", "r²SCAN single point with half a core hole, and its absorption at that density, in VASP, 2 runs (173 to 174 atoms): 2,215 to 2,256 s each on 16 vCPUs (AMD EPYC, Intel Xeon).", "LAK single point with a core hole, and its absorption at that density, in VASP, 2 runs (173 to 174 atoms): 2,102 to 2,266 s each on 16 vCPUs (Intel Xeon).", "LAK ground state, with core levels and field gradients, in VASP, 2 runs (173 to 174 atoms): 1,060 to 1,434 s each on 16 vCPUs (AMD EPYC)."]}